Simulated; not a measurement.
{"formula": "C7H6Cl4N2O2", "space_group": "Cc", "property": "orbital make-up of the electronic states", "method": {"name": "r²SCAN+rVV10, with Löwdin's projections of the states", "program": "our DFT code", "known_error": "In our tests on 61 crystals, our DFT code and VASP agreed within 0.05 eV on a centre and 1 point on a share nine times in ten, but another choice of orbitals often changes a share by 10 to 60% of itself, and typically moves a centre by 0.1 eV, or by 0.3 for an early metal's d and 0.7 for a metal's p."}, "notes": ["Our DFT code projects the states on free atoms' orbitals, made orthogonal by Löwdin's method, and our own script averages over energy, so counts and shares are approximate.", "A shell's centre is the mean energy of the middle 80% of its filled states, over all its element's atoms, and its marks are the means around their 10% and 90% points. Its count includes its share of the bonds, so a formally empty shell has one too.", "Energies are from the valence-band top, and states are counted down to −12 eV. A shell may have gaps between its marks, so its centre is a mean and needn't be a level. Weight in a distant band can pull a mark far out, and the centre too.", "The shares of the highest filled and the lowest empty state are means over any states that are degenerate with them. Those within 0.3 eV can differ, since a flatter band nearby can outweigh that state.", "The rest of the states lies in shells that aren't named, such as most elements' outer s, or in no orbital, as between the atoms.", "The remaining notes are on the crystal's structure and ground state.", "In a crystal of molecules, the gap in r²SCAN+rVV10 was typically 35 to 45% narrower than by G₀W₀ in our tests."], "caution": "Some of these results are doubtful; see the notes after them.", "structure": {"cell": {"a": 5.551, "b": 17.193, "c": 11.275, "beta": 92.46}, "sites": [["C", "4a", 0, 0.0972, 0], ["C", "4a", -0.0128, 0.3891, 0.9538], ["C", "4a", 0.0767, 0.3786, 0.0713], ["C", "4a", 0.112, 0.3606, 0.8614], ["C", "4a", 0.2913, 0.3411, 0.0919], ["C", "4a", 0.3317, 0.3205, 0.884], ["C", "4a", 0.3639, 0.3242, 0.4699], ["H", "4a", 0.0665, 0.2196, 0.518], ["H", "4a", 0.0443, 0.3667, 0.7705], ["H", "4a", 0.1122, 0.2423, 0.3207], ["H", "4a", 0.3722, 0.3314, 0.1798], ["H", "4a", 0.3187, 0.0802, 0.4372], ["H", "4a", 0.3965, 0.2923, 0.7135], ["O", "4a", 0.2798, 0.2894, 0.5568], ["O", "4a", 0.3604, 0.3041, 0.3648], ["N", "4a", 0.4126, 0.3138, -0.0011], ["N", "4a", 0.461, 0.2899, 0.7995], ["Cl", "4a", 0.3071, 0.1228, 0.0347], ["Cl", "4a", 0.3788, 0.4512, 0.6228], ["Cl", "4a", 0.4138, 0.0887, 0.688], ["Cl", "4a", 0.4866, 0.4668, 0.3764]], "relaxed_in": "r²SCAN+rVV10", "starting_structure": "a measured one from the Crystallography Open Database"}, "values": {"filled_shells": {"C 2p": {"electrons_per_atom": 2.4, "centre_eV": -5.78, "lower_mark_eV": -9.9, "upper_mark_eV": -1.8}, "H 1s": {"electrons_per_atom": 0.6, "centre_eV": -7.0, "lower_mark_eV": -10.2, "upper_mark_eV": -4.2}, "O 2p": {"electrons_per_atom": 4.7, "centre_eV": -3.42, "lower_mark_eV": -7.4, "upper_mark_eV": -1.1}, "N 2p": {"electrons_per_atom": 3.7, "centre_eV": -6.04, "lower_mark_eV": -10.2, "upper_mark_eV": -1.0}, "Cl 3p": {"electrons_per_atom": 5.0, "centre_eV": -3.33, "lower_mark_eV": -7.1, "upper_mark_eV": -1.7}}, "shares_within_0.3_eV_of_the_valence_band_top_percent": {"C 2p": 46, "N 2p": 37, "Cl 3p": 14, "O 2p": 2, "the rest": 1}, "shares_within_0.3_eV_of_the_conduction_band_bottom_percent": {"C 2p": 71, "N 2p": 17, "Cl 3p": 3, "the rest": 8}, "shares_of_the_highest_filled_state_percent": {"C 2p": 45, "N 2p": 37, "Cl 3p": 16, "O 2p": 1, "the rest": 1}, "shares_of_the_lowest_empty_state_percent": {"C 2p": 70, "N 2p": 17, "Cl 3p": 4, "the rest": 9}}, "ground_state": {"method": "r²SCAN+rVV10", "program": "our DFT code", "energy_above_hull_meV_per_atom": 207, "magnetic_order": "none"}, "notes_on_the_results": {"notes": ["What a shell has below the lowest energy that is counted, as in the 2s bands of N, O and F, is left out, so its count can be short. That limit may run through a band here, so the marks and centres of H 1s and N 2p may depend on it."]}, "run_times": {"this_property": ["Our DFT code, r²SCAN+rVV10 single point with density of states (42 atoms, 75 k-points, 605-point k-mesh for the density of states): 3.0 min on 16 vCPUs (AMD EPYC)."]}}